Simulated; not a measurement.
{"formula": "Bi10O12(SeO4)3", "space_group": "C2", "property": "point defect", "of": {"defect": "interstitial Bi"}, "method": {"name": "r²SCAN supercell at one k-point, searched from several starting structures in PBEsol, relaxed in VASP, given its energies by single points in our DFT code, corrected for its size, and set against HSE06's band edges", "program": "VASP 6.6.1 for the supercells' structures, with our DFT code for their energies, our DFT code for the band edges and the permittivity, and pydefect 0.10.1 for the correction", "known_error": "This sort of defect wasn't checked systematically, but donors' levels deeper than 0.1 eV were 0.4 eV from measured ones on average, and anion vacancies' 0.6 eV; formation energies were 0.5 eV off for Schottky and Frenkel pairs, nearly all in halides, and a like calculation of neutral oxygen vacancies was 0.8 eV off. All those tests but the oxygen vacancies' had VASP's energies for the supercells, and not our DFT code's. The cells weren't relaxed again in our DFT code, which would usually change the energies only slightly."}, "notes": ["Charges from +3 to +1 were calculated, in a supercell of 74 atoms whose images lie 10.2 Å apart. There, at one mean-value k-point, away from Γ, VASP relaxed twelve defect structures with PBEsol, and then, with r²SCAN, the best at each charge that the defect held. A relaxation stops, often at its first step in the second functional, once it is predicted to gain under 4 meV more in the first or 8 meV in the second, and that gain is counted. One that runs out of steps may have up to 50 meV left. The size correction (after Kumagai and Oba) uses a static permittivity of 20 to 44 by axis.", "The remaining notes are on the crystal's structure and ground state.", "With spin–orbit coupling a gap in r²SCAN is usually too narrow, so it needn't be nearer the real one than the gap without."], "caution": "Some of these results are doubtful; see the notes after them.", "values": {"host_band_gap_eV": 3.91, "stable_charges": null, "transition_levels": [{"charges": "+3/+1", "above_valence_band_eV": 1.63, "below_conduction_band_eV": 2.28}], "formation_energy_with_fermi_level_at_valence_band_top_eV": {"+3": -1.99, "+1": 1.27}, "formation_energy_with_fermi_level_in_mid_gap_eV": 3.22, "growth_for_these_energies": {"chemical_potentials_from_elements_at_0_K_eV": {"Bi": -2.31}, "in_equilibrium_with": ["solid Bi₁₄O₂₀(SeO₄) (structure by analogy)", "solid Bi₂O₂(SeO₃) from the Materials Project"]}}, "structure": {"cell": {"a": 23.791, "b": 5.706, "c": 8.502, "beta": 97}, "sites": [["Bi", "4c", 0.0347, 0, 0.3156], ["Bi", "4c", 0.077, 0.4985, 0.5877], ["Bi", "4c", 0.1463, 0.4959, 0.2398], ["Bi", "4c", 0.1933, 0.9236, 0.5443], ["Bi", "4c", 0.2412, 0.4961, 0.8152], ["Se", "2a", 0, 0.4875, 0], ["Se", "4c", 0.1304, 0.9728, 0.9177], ["O", "2b", 0, 0.2064, 0.5], ["O", "2b", 0, 0.7231, 0.5], ["O", "4c", 0.0201, 0.3278, 0.8553], ["O", "4c", 0.0526, 0.6543, 0.079], ["O", "4c", 0.0798, 0.9031, 0.7759], ["O", "4c", 0.1007, 0.274, 0.3942], ["O", "4c", 0.1077, 0.7578, 0.4154], ["O", "4c", 0.1127, 0.0972, 0.0794], ["O", "4c", 0.1686, 0.7366, 0.9735], ["O", "4c", 0.1739, 0.1518, 0.8371], ["O", "4c", 0.1771, 0.5726, 0.6336], ["O", "4c", 0.2207, 0.7593, 0.3395], ["O", "4c", 0.2235, 0.2758, 0.3129]], "relaxed_in": "r²SCAN", "starting_structure": "a guess, made by putting other elements into another crystal's structure, and relaxing or resizing it with learned potentials"}, "ground_state": {"method": "r²SCAN", "program": "our DFT code", "energy_above_hull_meV_per_atom": 0, "magnetic_order": "none"}, "notes_on_the_results": {"notes": ["Aligned by the mean electrostatic potential, HSE06's valence-band top lies 0.51 eV below r²SCAN's, and its conduction-band bottom 0.29 eV above r²SCAN's, whose gap is 3.10 eV with the supercell's settings. These values leave out spin–orbit coupling, which narrows the ground state's gap by 0.28 eV. Unless it is said below, a deep level stays put while those edges move, so its depth changes by that edge's shift.", "The formation energies and levels are from single points in our DFT code with r²SCAN, at the same k-point, on the structures that VASP relaxed: the perfect cell's and the defect's at charges of +3, +2 and +1. The elements' energies are our DFT code's too, as the chemical potentials are. The structures, the spins, the orbitals that decide which states count, the trapped electron's binding and the band masses are VASP's. So are r²SCAN's own gap and band edges above.", "The level (+3/+1) is where those two charges cross, but the charge +2 may be stable between them, since the search for a trapped electron found only one that has at most a quarter of its orbital on any one atom, and whose depth this method can't give. Such a carrier can still be a small polaron that one atom shares with its neighbours. By r²SCAN or r²SCAN+rVV10, with the self-interaction taken out, most that we examined had over two thirds of their orbital on seven atoms. The charge of +1 may not be stable at all, since the state at a charge of +2 may lie lower. It isn't known whether the defect can turn negative.", "At a charge of +3, it has 8 O at 2.43 to 2.61 Å. At a charge of +1, it has 4 O at 2.09 to 2.37 Å, and 2 O atoms have moved 0.7 to 0.9 Å off their sites.", "By these energies the crystal can't form from O₂ at 1000 K and 1 bar (−1.10 eV for O), so the growth that needs the least of that gas is taken, whether or not it is the best. From its element at 0 K, whatever else that would form, it costs 2.31 eV less.", "At a charge of +3 and +1 at least one starting structure didn't settle, or rearranged the whole cell, and is left out. The search stops at a charge of +3, though the defect has more electrons to lose. So a level may be missing, and the formation energy too high where the Fermi level is low.", "These further numbers aren't settled. A state at a charge of +2 isn't counted, since a carrier might trap itself more deeply. If it is counted, then by r²SCAN's own states, at +3, +2 and +1, the metastable (+3/+2) lies 1.66 eV below the conduction-band bottom. At a charge of +2 the search for a trapped electron found one that is bound by 1.56 eV, but only 22% of it lies on its leading atom. The distortion that traps the electron costs 1.71 eV, so that its light would peak at 0.64 eV. With a calculated band mass of 0.83 free-electron masses, a hydrogen-like model would bind the electron at a charge of 0 by roughly 0.014 eV.", "A separate search, for the crystal's doping limits, found this defect lower, with a formation energy at the valence-band top of −3.14 eV at a charge of +5 (for a charged state, that is VASP's energy plus the two codes' difference in this study). So which charges are stable isn't settled, nor is any level or energy that this undercuts. No charge more negative than +1 was calculated. The defect may rearrange again to take more carriers, so which of those are stable isn't known.", "These numbers aren't settled, and are only for information. The charges that came out stable are +3, +1 and 0. With the Fermi level at the valence-band top, the formation energy came out at 5.17 eV or less at a charge of 0. A bound isn't a run's energy, but that of the next charge with a weakly bound carrier added.", "With the Fermi level less than 0.66 eV above the valence-band top its energy is below zero, so it would form until it had pushed the Fermi level back.", "The size correction reaches 1.7 eV, so the energy at a charge of +3 is less sure. Only its likeliest places were calculated, so a lower one may have been missed. Only the nearest neighbours are listed, so longer bonds may be left out. In such a compound of Bi, HSE06's gap may be too wide as well as too narrow, and the levels' depths err with it. The edges' error also passes into the formation energies of charged states, and of those with a shallow or localised carrier.", "The remaining notes are on the crystal's structure and ground state.", "The ground state's band edges weren't searched for again with spin–orbit coupling, so its gap with that may be too wide.", "Without spin–orbit coupling, a wide gap in r²SCAN of an oxide of Bi is typically within about 10% of the measured edge of absorption."]}, "run_times": {"this_property": ["Our DFT code, r²SCAN single point, 2 runs (37 atoms): 15 s (25 k-points) and 37 s (80 k-points) on 16 vCPUs (AMD EPYC).", "Our DFT code, r²SCAN single point, 4 runs (1 k-point): from 45 s to 1.8 min (both of those: 75 atoms, charged cell) on 4 vCPUs (Intel Xeon), summing to 4.2 min.", "Our DFT code, HSE06 single point with band energies (37 atoms, 15 k-points, bands at 6 k-points): 19 min on 16 vCPUs (Intel Xeon).", "Our DFT code, r²SCAN single point with band energies (37 atoms, 36 k-points, bands at 4 k-points): 30 s on 16 vCPUs (Intel Xeon).", "Our DFT code, r²SCAN DFPT Γ-point phonons, permittivity and Born charges with their ground state (37 atoms, 25 k-points, further k-points of its own for the field's response): 4.6 min on 16 vCPUs (AMD EPYC).", "Our DFT code, r²SCAN DFPT Γ-point phonons with their ground state (37 atoms, 80 k-points): 14 min on 16 vCPUs (AMD EPYC).", "pydefect, finite-size charge corrections, 21 runs: 2 to 6 s each on 4 vCPUs (Intel Xeon), summing to 51 s.", "Its runs, timed or not, include those on the perfect crystal, and any on an element, but not those behind its hull of competing phases."]}}